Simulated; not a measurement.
{"formula": "BiMnIn2Se6", "space_group": "C2/c", "property": "magnetic ground state among collinear orders", "method": {"name": "r²SCAN+rVV10", "program": "dft", "known_error": "On metals of V to Ni other than oxides and halides in our tests, it told rightly whether a magnet has a net moment or is an antiferromagnet in 82 of 96, made strong magnets' net moments 14% too large on average, and gave moments to 13 of 22 that have no magnetic order. Its competing phases and elements may have used any of our builds. Put on one zero, their energies agreed within 0.13 meV per atom in nine of ten, but about one magnetic run in fifty ended in another state."}, "notes": ["The moments are spins alone, and a site's is that within a sphere whose radius is about 0.4 of its atom's shortest bond.", "A label such as Se2 counts that element's sites, in the structure's order.", "The values with spin–orbit coupling rest on a further run, with no atom moved and the spins started along c. All the others leave it out.", "The polarisation is averaged over about 0.1 eV.", "Without a U, r²SCAN+rVV10 can turn an insulating sulfide or selenide with moments into a metal, as r²SCAN did GaV₄S₈ in our tests, though most such metals had no gap in HSE06 either.", "r²SCAN+rVV10 can give a metal moments that are too large, or that the real one lacks, and can choose the wrong order."], "caution": "Some of these results are doubtful; see the notes after them.", "structure": {"cell": {"a": 12.801, "b": 12.307, "c": 7.021, "beta": 101.39}, "sites": [["Bi", "4e", 0, 0.0953, 0.25], ["Mn", "4e", 0, 0.7395, 0.25], ["In", "8f", 0.1707, 0.4119, 0.2898], ["Se", "8f", 0.1182, 0.0995, 0.6484], ["Se", "8f", 0.1251, 0.2425, 0.0738], ["Se", "8f", 0.1329, 0.3976, 0.6383]], "relaxed_in": "r²SCAN+rVV10", "starting_structure": "a calculated one from the Alexandria database"}, "values": {"magnetic_order": "ferromagnetic", "kind_of_order_is_decided_in_this_method": true, "net_moment_μB_per_formula_unit": 4.0, "magnetisation_T": 0.17, "site_moments_μB": {"Mn": 3.92, "Se2": -0.07}, "spin_polarisation_at_fermi_level_percent": 100, "whole_band_gap_of_the_insulating_spin_eV": 1.54, "with_spin_orbit": {"sizes_of_spin_moments_μB": {"Mn": 3.92}, "net_spin_moment_μB_per_formula_unit": 4.0}, "without_it_on_the_same_k_points": {"sizes_of_spin_moments_μB": {"Mn": 3.92}, "net_spin_moment_μB_per_formula_unit": 4.0}, "list_of_orders": [{"order": "parallel spins", "energy_meV_per_magnetic_atom": 0}, {"order": "spins opposed in half of the Mn–Mn pairs at 6.67 Å and half at 6.86 Å", "energy_meV_per_magnetic_atom": 12.2}, {"order": "spins opposed in none of the Mn–Mn pairs at 6.67 Å and 1/4 at 6.86 Å", "energy_meV_per_magnetic_atom": 14.0}, {"order": "spins opposed in none of the Mn–Mn pairs at 6.67 Å and half at 6.86 Å", "energy_meV_per_magnetic_atom": 16.9}, {"order": "spins opposed in all of the Mn–Mn pairs at 6.67 Å and all at 6.86 Å", "energy_meV_per_magnetic_atom": 17.3}]}, "ground_state": {"method": "r²SCAN+rVV10", "program": "dft", "energy_above_hull_meV_per_atom": 79}, "notes_on_the_results": {"notes": ["By their coarse meshes of k-points, the list's energies can be several meV off.", "This is the lowest state found from ten collinear starts. The list's distances and energies, per Mn, are from rougher runs with fewer k-points, on the structure relaxed from parallel spins. With the two compared states relaxed and with the full k-points, the best other state of short period (spins opposed in none of the pairs at 6.67 Å and half at 6.86 Å) lies 14.5 meV per Mn higher. An order that turns over less often, as with two layers up and two down, or unevenly, as with one spin in four, lies closer to parallel spins, at +13.0 meV per Mn with the full k-points, but isn't counted as the best other state. The list leaves out further states, from +19.4 up.", "It is a half-metal, with its gap in the minority spin."]}}